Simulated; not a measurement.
{"formula": "La3Sb2Se", "space_group": "P-3m1", "property": "relaxed structure and formation energy", "method": {"name": "r²SCAN+rVV10", "program": "dft"}, "notes": ["A learned potential took the relaxation's first steps, and DFT finished it. No distortion of lower symmetry was looked for, except any that an order of spins or orbitals brings, so the crystal may be unstable against one.", "The values with spin–orbit coupling rest on a further run, with no atom moved. All the others leave it out.", "The hull is built from a list of measured and predicted phases of these elements, in the same method. Most of those were relaxed by a learned potential and then loosely by DFT, which in a few left the potential's cell as it was.", "The states at the Fermi level are averaged over about 0.1 eV.", "A label such as La1 counts that element's sites, in the structure's order.", "The formation energy is relative to double hcp La, rhombohedral Sb and trigonal Se."], "values": {"formation_energy_eV_per_atom": -1.777, "energy_above_hull_meV_per_atom": 6, "cohesive_energy_eV_per_atom": 5.27, "band_gap_eV": 0.0, "states_at_fermi_level_per_eV_per_atom": 0.34, "unenhanced_sommerfeld_coefficient_mJ_per_K2_per_mol_of_atoms": 0.8, "density_g_per_cm3": 6.29, "volume_Å3_per_atom": 32.53, "magnetic_order": "none", "formation_energy_with_spin_orbit_eV_per_atom": -1.78, "band_gap_with_spin_orbit_eV": 0.0, "states_at_fermi_level_with_spin_orbit_per_eV_per_atom": 0.34, "dimensions_of_bonding": 3, "is_polar": false, "nearest_neighbours_Å": {"La–Se": 3.14, "La–Sb": 3.2}, "neighbours": {"La1": "6 Sb at 3.24 Å [octahedron]", "La2": "3 Se at 3.14 Å and 3 Sb at 3.20 Å", "Sb": "6 La (3 at 3.20 and 3 at 3.24 Å) [octahedron]", "Se": "6 La at 3.14 Å [SeLa₆ octahedron]"}, "lowest_mixture_of_other_formulas": [{"formula": "La6Sb5Se", "space_group": "C2/m", "share_of_atoms": 0.8, "formation_energy_eV_per_atom": -1.66, "structure_is_from": "Alexandria"}, {"formula": "LaSe", "space_group": "Fm-3m", "share_of_atoms": 0.2, "formation_energy_eV_per_atom": -2.274, "structure_is_from": "the Materials Project"}], "energy_above_that_mixture_meV_per_atom": 6}, "structure": {"cell": {"a": 4.522, "c": 11.019}, "sites": [["La", "1a", 0, 0, 0], ["La", "2d", "1/3", "2/3", 0.3424], ["Sb", "2d", "1/3", "2/3", 0.8258], ["Se", "1b", 0, 0, 0.5]], "relaxed_in": "r²SCAN+rVV10", "before_relaxation": {"source": "a calculated one from the Open Quantum Materials Database", "space_group": "P-3m1", "cell": {"a": 4.535, "c": 11.035}, "sites": [["La", "1a", 0, 0, 0], ["La", "2d", "1/3", "2/3", 0.3439], ["Sb", "2d", "1/3", "2/3", 0.8256], ["Se", "1b", 0, 0, 0.5]]}}, "notes_on_the_results": {"notes": ["Through its 3 Se, La2 shares edges with 3 La, and corners with 9 La (La–Se–La 92 to 180°). That count leaves out Sb.", "Another structure of this formula, one from Alexandria in space group Fddd, lies 6 meV per atom below the crystal. That structure has a formation energy of −1.783 eV per atom and 32.6 Å³ per atom, and is listed with 24 atoms in its primitive cell. On its own mesh of k-points, that structure's gap is zero in r²SCAN+rVV10.", "No lower state came from starting with parallel spins."], "on_the_method": {"known_error": "On compounds with a large volume per atom in our tests, it missed measured formation enthalpies by 0.06 eV per atom and volumes by 1.7% on average. Its competing phases and elements may have used any of our builds. Put on one zero, their energies agreed within 0.13 meV per atom in nine of ten, but about one magnetic run in fifty ended in another state."}}, "run_times": {"relaxation_and_ground_state": ["The learned potential PET-MAD, first guess at the structure, which DFT may not use (6 atoms): 12 s on 4 vCPUs (AMD EPYC).", "r²SCAN+rVV10 single point, 5 runs (6 atoms): from 10 s (50 k-points, spin-polarised) to 14 s (605 k-points) on 4 vCPUs (AMD EPYC), summing to 59 s.", "r²SCAN+rVV10 relaxation (6 atoms, 243 k-points, 5 steps): 10 s on 16 vCPUs (AMD EPYC).", "r²SCAN+rVV10 single point with band energies (6 atoms, 243 k-points, bands at 139 k-points): 8 s on 16 vCPUs (AMD EPYC).", "r²SCAN+rVV10 single point with density of states (6 atoms, 144 k-points, 1,152-point k-mesh for the density of states): 8 s on 16 vCPUs (AMD EPYC).", "r²SCAN+rVV10+SOC single point with density of states (6 atoms, 144 k-points, 1,152-point k-mesh for the density of states): 21 s on 16 vCPUs (AMD EPYC).", "Together these used 17 vCPU-minutes."]}}